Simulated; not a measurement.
{"formula": "Mn3Cu4Ge2", "space_group": "P-62m", "property": "relaxed structure and formation energy", "method": {"name": "r²SCAN", "program": "dft", "known_error": "On magnetic metals in our tests, it missed measured formation enthalpies by 0.08 eV per atom and volumes by 2% on average. Its competing phases and elements may have used any of our builds. Put on one zero, their energies agreed within 0.13 meV per atom in nine of ten, but about one magnetic run in fifty ended in another state."}, "notes": ["A learned potential took the relaxation's first steps, and DFT finished it. No distortion of lower symmetry was looked for, except any that an order of spins or orbitals brings, so the crystal may be unstable against one.", "In our tests the cohesive energies of 22 transition metals missed by 0.4 eV per atom on average, and a compound carries its elements' errors in proportion.", "The states at the Fermi level are averaged over about 0.1 eV.", "A label such as Cu1 counts that element's sites, in the structure's order.", "The formation energy is relative to antiferromagnetic δ-Mn (lower in r²SCAN than its usual form), fcc Cu and diamond Ge.", "Our list of phases has no other structure of this formula, so none was compared.", "r²SCAN can give a metal moments that are too large, or that the real one lacks, and can choose the wrong order.", "r²SCAN's large moments on Mn made several metals' volumes over 5% too large in our tests."], "structure": {"cell": {"a": 6.979, "c": 2.834}, "sites": [["Mn", "3f", 0.3652, 0, 0], ["Cu", "1a", 0, 0, 0], ["Cu", "3g", 0.7071, 0, 0.5], ["Ge", "2d", "1/3", "2/3", 0.5]], "relaxed_in": "r²SCAN", "before_relaxation": {"source": "a calculated one from the Alexandria database", "space_group": "P-62m", "cell": {"a": 7.035, "c": 2.783}, "sites": [["Mn", "3f", 0.366, 0, 0], ["Cu", "1a", 0, 0, 0], ["Cu", "3g", 0.7054, 0, 0.5], ["Ge", "2d", "1/3", "2/3", 0.5]]}}, "values": {"formation_energy_eV_per_atom": -0.062, "energy_above_hull_meV_per_atom": 56, "cohesive_energy_eV_per_atom": 3.73, "band_gap_eV": 0.0, "states_at_fermi_level_per_eV_per_atom": 0.24, "unenhanced_sommerfeld_coefficient_mJ_per_K2_per_mol_of_atoms": 0.57, "density_g_per_cm3": 7.84, "volume_Å3_per_atom": 13.28, "magnetic_order": "ferromagnetic", "kind_of_order_is_decided_in_this_method": true, "net_moment_μB_per_formula_unit": 10.71, "dimensions_of_bonding": 3, "is_polar": false, "nearest_neighbours_Å": {"Cu–Ge": 2.48, "Cu–Cu": 2.49, "Mn–Cu": 2.55}, "neighbours": {"Mn": "7 Cu (1 at 2.55, 4 at 2.73 and 2 at 2.78 Å), 4 Ge at 2.64 Å and 2 Mn at 2.83 Å", "Cu1": "8 Cu (6 at 2.49 and 2 at 2.83 Å) and 3 Mn at 2.55 Å", "Cu2": "2 Ge at 2.48 Å, 4 Cu (2 at 2.49 and 2 at 2.83 Å) and 6 Mn (4 at 2.73 and 2 at 2.78 Å) [anticuboctahedron]", "Ge": "3 Cu at 2.48 Å, 6 Mn at 2.64 Å and 2 Ge at 2.83 Å"}, "lowest_mixture_of_other_formulas": [{"formula": "Mn2Cu3Ge", "space_group": "P6_3/mmc", "share_of_atoms": 0.667, "formation_energy_eV_per_atom": -0.117, "structure_is_from": "the Materials Project"}, {"formula": "MnCuGe", "space_group": "P4/nmm", "share_of_atoms": 0.333, "formation_energy_eV_per_atom": -0.119, "structure_is_from": "our own calculations"}], "energy_above_that_mixture_meV_per_atom": 56}, "notes_on_the_results": {"notes": ["The hull is built from a list of measured and predicted phases of these elements, in the same method. Most of those were relaxed by a learned potential and then loosely by DFT, which in a few left the potential's cell as it was. Where a further search of such a phase's structure and magnetic order ended lower and lowers the hull, that result counts.", "Its electrons could fill whole bands, but these overlap the next by at least 1.77 eV."]}, "run_times": {"relaxation_and_ground_state": ["The learned potential PET-OMat, first guess at the structure, which DFT may not use (9 atoms): 10 s on 4 vCPUs (Intel Xeon).", "r²SCAN single point, 6 runs (9 atoms, spin-polarised): from 15 s (128 k-points) to 47 s (882 k-points) on 4 vCPUs, summing to 3.3 min.", "r²SCAN single point, 9 runs (spin-polarised): from 21 s (18 atoms, 252 k-points, light settings) to 69 s (36 atoms, 245 k-points) on 16 vCPUs, summing to 5.8 min.", "r²SCAN relaxation, 4 runs (spin-polarised): from 16 s (9 atoms, 378 k-points, 6 steps) to 89 s (36 atoms, 108 k-points, 5 steps) on 16 vCPUs, summing to 2.8 min.", "r²SCAN single point with band energies (9 atoms, 882 k-points, bands at 186 k-points, spin-polarised): 25 s on 16 vCPUs (Intel Xeon).", "Together these used 2.6 vCPU-hours."]}}